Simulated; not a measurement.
{"formula": "Ca3Cu4Ga2", "space_group": "C2/m", "property": "relaxed structure and formation energy", "method": {"name": "r²SCAN", "program": "dft", "known_error": "On alloys and other crystals with few anions or none in our tests, it missed measured formation enthalpies by 0.05 eV per atom and volumes by 1.5% on average. Its competing phases and elements may have used any of our builds. Put on one zero, their energies agreed within 0.13 meV per atom in nine of ten, but about one magnetic run in fifty ended in another state."}, "notes": ["A learned potential took the relaxation's first steps, and DFT finished it. No distortion of lower symmetry was looked for, except any that an order of spins or orbitals brings, so the crystal may be unstable against one.", "The hull is built from a list of measured and predicted phases of these elements, in the same method. Most of those were relaxed by a learned potential and then loosely by DFT, which in a few left the potential's cell as it was.", "In our tests the cohesive energies of 22 transition metals missed by 0.4 eV per atom on average, and a compound carries its elements' errors in proportion.", "The states at the Fermi level are averaged over about 0.1 eV.", "A label such as Ca1 counts that element's sites, in the structure's order.", "The formation energy is relative to fcc Ca, fcc Cu and α-Ga."], "values": {"formation_energy_eV_per_atom": -0.245, "energy_above_hull_meV_per_atom": 63, "cohesive_energy_eV_per_atom": 3.3, "band_gap_eV": 0.0, "states_at_fermi_level_per_eV_per_atom": 0.53, "unenhanced_sommerfeld_coefficient_mJ_per_K2_per_mol_of_atoms": 1.24, "density_g_per_cm3": 4.82, "volume_Å3_per_atom": 19.69, "magnetic_order": "none", "dimensions_of_bonding": 3, "is_polar": false, "nearest_neighbours_Å": {"Cu–Ga": 2.49, "Ca–Cu": 2.91}, "neighbours": {"Ca1": "8 Cu (2 at 3.08, 4 at 3.14 and 2 at 3.35 Å) and 4 Ga at 3.46 Å", "Ca2": "8 Cu at 2.91 to 3.29 Å, 4 Ga (1 at 3.06, 2 at 3.09 and 1 at 3.14 Å) and 1 Ca at 3.48 Å", "Cu1": "3 Ga (2 at 2.49 and 1 at 2.60 Å), 1 Cu at 2.73 Å and 6 Ca at 3.02 to 3.35 Å", "Cu2": "1 Ga at 2.50 Å, 2 Cu at 2.55 Å and 6 Ca at 2.91 to 3.14 Å", "Ga": "4 Cu (2 at 2.49, 1 at 2.50 and 1 at 2.60 Å) and 6 Ca at 3.06 to 3.46 Å"}, "shortest_distances_of_other_pairs_Å": {"Ga–Ga": 3.51}, "lowest_mixture_of_other_formulas": [{"formula": "CaCu5", "space_group": "P6/mmm", "share_of_atoms": 0.5, "formation_energy_eV_per_atom": -0.115, "structure_is_from": "the Materials Project"}, {"formula": "Ca8Ga7", "space_group": "P2_13", "share_of_atoms": 0.417, "formation_energy_eV_per_atom": -0.519, "structure_is_by_analogy": true}, {"formula": "CaCuGa", "space_group": "Imm2", "share_of_atoms": 0.083, "formation_energy_eV_per_atom": -0.389, "structure_is_by_analogy": true}], "energy_above_that_mixture_meV_per_atom": 61}, "structure": {"cell": {"a": 10.494, "b": 4.329, "c": 8.3, "beta": 109.94}, "sites": [["Ca", "2a", 0, 0, 0], ["Ca", "4i", 0.3663, 0, 0.3054], ["Cu", "4i", 0.0994, 0, 0.4288], ["Cu", "4i", 0.2708, 0, 0.9319], ["Ga", "4i", 0.3358, 0, 0.6687]], "relaxed_in": "r²SCAN", "before_relaxation": {"source": "a calculated one from the Alexandria database", "space_group": "C2/m", "cell": {"a": 10.755, "b": 4.269, "c": 8.471, "beta": 110.23}, "sites": [["Ca", "2a", 0, 0, 0], ["Ca", "4i", 0.3666, 0, 0.3053], ["Cu", "4i", 0.0936, 0, 0.4281], ["Cu", "4i", 0.2734, 0, 0.933], ["Ga", "4i", 0.3368, 0, 0.671]]}}, "notes_on_the_results": {"notes": ["The crystal lies 63 meV per atom above another structure of this formula, one from OQMD in space group C2/m too but with its atoms arranged differently. That structure has a formation energy of −0.309 eV per atom and 19.8 Å³ per atom, and is listed with 9 atoms in its primitive cell. On its own mesh of k-points, that structure's gap is zero in r²SCAN.", "No lower state came from starting with parallel spins."]}, "run_times": {"relaxation_and_ground_state": ["The learned potential PET-MAD, first guess at the structure, which DFT may not use (9 atoms): 10 s on 4 vCPUs (Intel Xeon).", "r²SCAN single point, 2 runs (9 atoms): 11 s (60 k-points, spin-polarised) and 13 s (192 k-points, light settings) on 4 vCPUs (AMD EPYC).", "r²SCAN single point, 3 runs (9 atoms): from 8 s (192 k-points, spin-polarised, light settings) to 26 s (576 k-points) on 16 vCPUs, summing to 43 s.", "r²SCAN relaxation (9 atoms, 240 k-points, 5 steps): 14 s on 16 vCPUs (AMD EPYC).", "r²SCAN single point with band energies (9 atoms, 288 k-points, bands at 369 k-points): 18 s on 16 vCPUs (AMD EPYC).", "Together these used 22 vCPU-minutes."]}}